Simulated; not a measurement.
{"formula": "Pd4Ga3Al", "space_group": "R3", "property": "optical response and colour of a metal", "method": {"name": "r²SCAN", "program": "dft", "known_error": "In our tests on 21 metals, its reflectance near 633 nm missed the measured one by 4 percentage points in the median, but by 19 to 28 in copper, TiN and AuAl₂, and in an earlier test by 38 in VN."}, "notes": ["The spectrum is that of independent particles, without local fields or spin–orbit coupling. The free electrons' damping isn't calculated, but taken as 0.1 eV. The transitions between bands are smeared by 0.1 eV, and their lifetimes, which would smooth peaks and dips, are left out.", "A reflectance is a flat surface's at normal incidence, and the colour is that of its mirror reflection in daylight. They and ε are means over polarisations. The film is free-standing and has that mean ε, and the sunlight is AM1.5G. The sphere is far smaller than the wavelength, and a value for a range is a mean over photon energy. The dip is the lowest clear local minimum from 390 to 750 nm, and its place is only rough.", "The lowest plasmon is taken as the first energy at which ε₁ rises through zero with an ε₂ under 2, or under 5 if that zero is sharp. The strongest peak of energy loss can lie far higher. Over 8 eV ε₁ often grazes zero, so the plasmon can be many eV wide, and another zero could have counted. Its energy hasn't been tested against measurement."], "values": {"unscreened_plasma_energy_of_free_electrons_eV": 4.48, "least_unscreened_plasma_energy_over_polarisations_eV": 4.37, "polarisation_of_plasmon_and_onset": "none, as they are those of the mean ε", "lowest_plasmon_eV": 13.82, "interband_onset_eV": null, "reflectance_percent": {"450 nm": 53, "550 nm": 60, "633 nm": 53, "650 nm": 53}, "permittivity_at_633_nm": {"ε1": 4.6, "ε2": 23}, "dip_in_reflectance": {"wavelength_nm": 720, "reflectance_percent": 52}, "interband_ε2": {"0.5 eV": 32, "0.75 eV": 46, "1 eV": 29, "1.25 eV": 23, "1.5 eV": 21, "2 eV": 24, "3 eV": 12, "5 eV": 6.3}, "colour_CIELAB": {"L*": 81, "a*": -4, "b*": 5, "C*": 6}, "sunlight_absorbed_by_an_opaque_piece_percent": 42, "daylight_through_a_10_nm_film_percent": 19, "width_of_hyperbolic_range_eV": 0.0, "absorption_of_a_small_sphere_in_water_um2_per_um3": {"400 to 700 nm": 15, "700 to 1350 nm": 5.8}, "mean_interband_ε2_from_800_to_2500_nm": 31}, "structure": {"cell": {"a": 6.919, "c": 8.475}, "sites": [["Pd", "3a", 0, 0, 0], ["Pd", "9b", 0.0255, 0.7626, 0.4759], ["Ga", "9b", 0.1017, 0.3932, 0.9096], ["Al", "3a", 0, 0, 0.7008]], "relaxed_in": "r²SCAN", "starting_structure": "a calculated one from the Open Quantum Materials Database"}, "ground_state": {"method": "r²SCAN", "program": "dft", "energy_above_hull_meV_per_atom": 2, "magnetic_order": "none"}, "notes_on_the_results": {"notes": ["The free electrons' plasma energy is 4.48 eV (4.5 across c and 4.4 along c). The mean ε₁ first rises through zero at 1.36 eV, but with an ε₂ of 23 that is too damped to count as a plasmon. The lowest zero that is sharp, or has little loss, is the plasmon at 13.82 eV.", "Up to 8 eV, the mean ε₂ of the transitions between bands has local peaks of 46 at 0.7 eV and 26 at 2.1 eV. It is already over 1 at 0.3 eV, the lowest energy that is looked at, so no onset is given. A clear window, in which it stays under 1 just above the plasmon, is looked for only where the plasmon lies under 5 eV.", "The absorption of a small sphere of it in water has no strong, clear peak between 0.5 and 5 eV, but rises to 69 μm² per μm³ by 5 eV. The sphere's plasmon needs ε₁ near −3.5 and a small ε₂.", "From 2.92 eV to 3.20 eV, ε₁ is negative for one polarisation and positive for another, and that is the widest of several such stretches. But to count as hyperbolic it has to be larger in size than ε₂ in both, and no such range is 0.05 eV wide. Within that stretch it comes nearest at 3.08 eV, where ε is −1.1 + 12i across c and 0.95 + 14i along c."]}, "run_times": {"this_property": ["r²SCAN single point with independent-particle optics (8 atoms, 500 k-points, 116 bands, k·p interpolation between the k-points): 2.2 min on 4 vCPUs (AMD EPYC)."]}}